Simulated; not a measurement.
{"formula": "RuIBr2", "space_group": "Amm2", "property": "optical response and colour of a metal", "method": {"name": "r²SCAN+rVV10", "program": "dft", "known_error": "In our tests on 21 metals, its reflectance near 633 nm missed the measured one by 4 percentage points in the median, but by 19 to 28 in copper, TiN and AuAl₂, and in an earlier test by 38 in VN."}, "notes": ["The spectrum is that of independent particles, without local fields or spin–orbit coupling. The free electrons' damping isn't calculated, but taken as 0.1 eV. The transitions between bands are smeared by 0.1 eV, and their lifetimes, which would smooth peaks and dips, are left out.", "A reflectance is a flat surface's at normal incidence, and the colour is that of its mirror reflection in daylight. They and ε are means over polarisations. The film is free-standing and has that mean ε, and the sunlight is AM1.5G. The sphere is far smaller than the wavelength, and a value for a range is a mean over photon energy. The dip is the lowest clear local minimum from 390 to 750 nm, and its place is only rough.", "Local fields would change ε most for light polarised perpendicular to its chains.", "The lowest plasmon is taken as the first energy at which ε₁ rises through zero with an ε₂ under 2, or under 5 if that zero is sharp. The strongest peak of energy loss can lie far higher."], "caution": "The crystal's structure or ground state is in some doubt; see the notes after the results.", "structure": {"cell": {"a": 5.93, "b": 11.784, "c": 6.662}, "sites": [["Ru", "4c", 0.2294, 0, 0], ["I", "4d", 0, 0.1637, 0.1722], ["Br", "2a", 0, 0, 0.6896], ["Br", "2b", 0.5, 0, 0.2942], ["Br", "4e", 0.5, 0.1449, 0.8461]], "relaxed_in": "r²SCAN+rVV10", "starting_structure": "a calculated one from the Open Quantum Materials Database"}, "values": {"unscreened_plasma_energy_of_free_electrons_eV": 0.63, "least_unscreened_plasma_energy_over_polarisations_eV": 0.56, "polarisation_of_plasmon_and_onset": "along a", "lowest_plasmon_eV": 4.17, "interband_onset_eV": null, "width_of_clear_window_above_plasmon_eV": 0.0, "reflectance_percent": {"450 nm": 32, "550 nm": 29, "633 nm": 30, "650 nm": 30}, "permittivity_at_633_nm": {"ε1": 7.9, "ε2": 4.8}, "dip_in_reflectance": {"wavelength_nm": 520, "reflectance_percent": 27}, "interband_ε2": {"0.5 eV": 1.4, "0.75 eV": 1.8, "1 eV": 0.83, "1.25 eV": 0.66, "1.5 eV": 2.4, "2 eV": 4.9, "3 eV": 4.9, "5 eV": 3.7}, "colour_CIELAB": {"L*": 61, "a*": 3, "b*": -1, "C*": 3}, "sunlight_absorbed_by_an_opaque_piece_percent": 73, "daylight_through_a_10_nm_film_percent": 56, "width_of_hyperbolic_range_eV": 0.0, "absorption_of_a_small_sphere_in_water_um2_per_um3": {"400 to 700 nm": 12, "700 to 1350 nm": 1.3}, "mean_interband_ε2_from_800_to_2500_nm": 1.3}, "ground_state": {"method": "r²SCAN+rVV10", "program": "dft", "energy_above_hull_meV_per_atom": 6, "magnetic_order": "none"}, "notes_on_the_results": {"notes": ["The free electrons' plasma energy is 0.63 eV (0.7 along a, 0.6 along b and 0.6 along c). The plasmon is given for light polarised along a, where the crystal conducts best. That polarisation's ε₁ first rises through zero at 0.19 eV, but with an ε₂ of 7.3 that is too damped to count as a plasmon. The lowest zero that is sharp, or has little loss, is the plasmon at 4.17 eV. By axis, the lowest plasmons are: 4.17 eV (a zero at 0.19 eV is too damped) along a, none under 8 eV (a zero at 0.16 eV is too damped) along b and none under 8 eV (a zero at 0.17 eV is too damped) along c.", "Up to 8 eV, the mean ε₂ of the transitions between bands has 6 peaks, of which the lowest in energy and the most prominent are 1.9 at 0.7 eV, 6.7 at 1.8 eV, 7.8 at 2.7 eV and 7.2 at 3.9 eV. For light polarised along a, the ε₂ of the transitions between bands is already over 1 at 0.3 eV, the lowest energy that is looked at, so no onset is given. It is over 1 at the plasmon, so no clear window, in which it would stay under 1, opens there.", "At 633 nm, by axis, ε is 5.4 + 10i along a, 9.5 + 2.6i along b and 8.7 + 1.2i along c. Depending on the polarisation, it reflects 37% along a, 27% along b and 25% along c, a contrast of 13 points by the unrounded values.", "Between 0.5 and 5 eV, a small sphere of it in water absorbs with its most prominent peak at 4.14 eV, where its cross-section for each volume is 45 μm² per μm³ and ε is −0.36 + 4.4i for the polarisation that absorbs most. The sphere's plasmon needs ε₁ near −3.5 and a small ε₂.", "From 4.82 eV to 5.59 eV, ε₁ is negative for one polarisation and positive for another, and that is the widest of several such stretches. But to count as hyperbolic it has to be larger in size than ε₂ in both, and no such range is 0.05 eV wide. Within that stretch it comes nearest at 5.44 eV, where ε is −0.77 + 2.9i along a, 4.6 + 4.3i along b and 4.1 + 3.3i along c.", "The remaining notes are on the crystal's structure and ground state.", "In our runs, under 1% of the halogen-rich crystals that began from a measured structure were metals without moments. So the real crystal may distort, split its valences or take moments, and have a gap, though HSE06 seldom opened one in such a metal's own structure.", "Spin–orbit coupling takes the ground state's density of states at the Fermi level from 0.34 to 0.00 per eV per atom."]}, "run_times": {"this_property": ["r²SCAN+rVV10 single point with independent-particle optics (8 atoms, 256 k-points, 122 bands, k·p interpolation between the k-points): 3.1 min on 4 vCPUs (Intel Xeon)."]}}